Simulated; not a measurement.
{"material": "amorphous SiO₂/largely crystalline HfO₂ with an oxide layer of 50% Sn and 50% Zr", "family": "dipole layers between amorphous silica and largely crystalline hafnia", "design": {"dopant": "Zr", "codopant": "Sn", "share": 50}, "added_cations_1e14_per_cm2": {"Sn": 3.63, "Zr": 3.63}, "method": "Learned potentials made this structure. NEP89 quenched the two films, and PET-MAD relaxed them, and then, with every mass set to 25 u, melted the middle of the stack at 5000 K, held it at 3200 K for 4.5 ps, cooled it to 1400 K in 9 ps and then to 100 K, and relaxed it. r²SCAN at 500 eV (PAW, Γ point, dipole correction) then relaxed it for up to 12 steps, towards 0.12 eV/Å. Atoms tagged 0 stayed where the potentials put them, and those tagged 2 moved as one body. The undoped stacks' and crystalline oxides' values were calculated beforehand in the DFT code, with the same PAW files. A threshold shift is the vacuum step of a blank, which is the same stack with a layer of HfO₂, less this stack's.", "check_against_measurements": "This method missed its check: for six elements, differences between mean shifts were 0.32 V off, where 0.25 was allowed and predicting no change gives 0.44. That supports a large change's direction, and not its size. The other quantities are unchecked. No measured shift was compared for Sn. No measured shift was compared for Zr.", "limits": "There is no silicon channel, gate metal or fixed charge, and the layer was put at the interface by hand. The potentials have no explicit long-range electrostatics. PET-MAD's energies favour large dipoles more than r²SCAN's do, so it probably exaggerates differences between layers. The slab's free faces can set its gap. The melt's height is fixed by an assumed volume for each oxide, which the added thickness mostly repeats.", "note": "This is one small glass. Its step scatters from glass to glass by 0.6 to 1.2 V, depending on the layer, so only the mean of many is a prediction. A state's shares are as the DFT code divides it among the atoms, and another division would give other shares.", "zero_of_the_shifts": "The blank only adds HfO₂ to HfO₂, which should shift nothing, yet its vacuum step lies 0.26 ± 0.05 V from that of the stack with no layer, for an unknown cause. So the zero of these shifts is unsure by about that much, and those from the blank were mostly more negative than the measured ones. This layer's mean shift is negative from the blank and positive from the stack with no layer, so the calculation doesn't show which way it moves a threshold.", "threshold_shift_of_all_cells_V": {"mean": -0.092, "standard_error": 0.066, "cells": 121, "mean_from_the_stack_with_no_layer": 0.193}, "r2SCAN": {"vacuum_step_hafnia_less_silica_eV": -1.323, "slab_gap_eV": 3.501, "highest_filled_state_shares": {"O": 0.95, "Si": 0.0, "Hf": 0.05, "Zr": 0.0, "Sn": 0.0}, "lowest_empty_state_shares": {"O": 0.55, "Si": 0.0, "Hf": 0.14, "Zr": 0.01, "Sn": 0.3}, "threshold_shift_V": 0.307, "largest_force_left_eV_per_angstrom": 0.089, "dopants": {"Sn": {"effective_coordination_number": 5.09, "oxygen_bond_angstrom": 2.024, "share_of_its_oxygens_on_Si": 0.05, "share_of_its_oxygens_on_Hf": 0.81}, "Zr": {"effective_coordination_number": 5.45, "oxygen_bond_angstrom": 2.1, "share_of_its_oxygens_on_Si": 0.32, "share_of_its_oxygens_on_Hf": 0.53}}, "Si_O_Si_bridges": 43, "oxygens_on_one_Si": 10, "O_O_bonds": 0}, "structure_from_the_learned_potentials": {"cell_angstrom": [10.5, 10.5, 29.0], "elements": "O Si O O O Si Si Si Si O O Si O O O O Si O O O O O O Si O Si O O O O O Si O O O O Si O O Si O O Si O Si Si O O O Si Si Si Si O Si Si O Si O O O Si Si O O O O O O O O O O Hf O O O Hf Hf Hf O O O Hf O O O O Hf Hf Hf Hf O Hf Hf O O O O O Hf Hf O O O Hf Hf Hf O O O O O O O Hf O O O O O O O Hf O O Hf Hf Hf O O Hf O O O O Hf O O O O O O Hf O Zr O O O Sn O Zr O O Sn O O O Zr Sn O O O O O O Zr Sn", "tags": "100111011111110000011000110101110111101010111000010100011101000001110001222211122121211111112122112221212221222211121112211212122111221122112212111111111111111111111111", "positions_angstrom": [[5.781, 0.301, 11.455], [4.524, 10.298, 5.715], [1.972, 4.996, 6.261], [3.326, 0.027, 9.83], [2.162, 4.444, 10.649], [3.113, 1.405, 10.745], [3.104, 3.962, 6.831], [8.967, 4.841, 9.948], [6.058, 9.263, 10.995], [0.644, 8.044, 10.551], [4.587, 7.12, 14.163], [0.15, 8.302, 12.093], [3.695, 1.709, 12.288], [3.76, 2.512, 9.749], [4.598, 0.019, 7.353], [3.506, 0.895, 5.051], [0.924, 6.164, 6.726], [7.426, 4.479, 6.108], [9.435, 8.549, 8.425], [10.086, 3.831, 10.543], [7.679, 9.14, 10.96], [1.912, 10.171, 6.656], [0.801, 6.593, 8.295], [9.848, 1.529, 6.059], [9.548, 7.204, 12.544], [8.749, 6.351, 13.673], [3.828, 8.836, 5.49], [6.456, 2.507, 10.318], [4.62, 3.964, 6.164], [0.893, 3.626, 12.765], [4.851, 4.71, 10.5], [10.324, 7.445, 9.275], [3.237, 8.404, 8.009], [6.432, 2.46, 13.021], [6.476, 9.13, 14.576], [1.673, 6.608, 20.052], [1.708, 8.788, 14.712], [7.57, 10.186, 7.308], [8.663, 4.32, 16.124], [2.565, 8.672, 6.535], [9.998, 9.794, 12.017], [9.697, 3.078, 6.466], [6.677, 1.632, 11.644], [5.586, 8.251, 12.143], [5.957, 7.879, 13.694], [2.15, 1.126, 5.934], [9.974, 0.565, 7.372], [9.91, 5.659, 6.342], [6.497, 2.114, 6.695], [3.499, 4.106, 9.818], [7.138, 0.727, 6.124], [8.771, 10.334, 11.142], [8.919, 4.444, 6.814], [8.658, 4.427, 8.432], [4.135, 9.626, 8.637], [6.236, 4.07, 9.919], [5.379, 9.02, 9.528], [1.02, 3.404, 11.191], [6.092, 4.233, 8.31], [1.996, 7.45, 15.629], [2.488, 2.455, 6.83], [8.942, 10.105, 8.19], [6.124, 3.7, 6.767], [1.508, 7.546, 6.052], [8.492, 1.073, 5.28], [7.497, 4.788, 10.633], [8.998, 0.331, 9.627], [9.328, 6.395, 9.955], [3.309, 4.565, 8.296], [6.03, 0.002, 5.179], [0.724, 1.404, 5.202], [1.512, 1.872, 10.834], [3.505, 2.741, 22.131], [5.255, 3.857, 22.412], [0.008, 5.268, 21.93], [5.248, 5.228, 23.881], [2.77, 1.873, 15.219], [6.958, 0.244, 19.75], [7.191, 5.356, 19.769], [7.008, 1.274, 23.522], [7.006, 0.018, 21.94], [8.633, 1.323, 19.685], [1.754, 10.478, 23.893], [3.551, 0.221, 16.33], [7.002, 7.992, 22.122], [4.99, 9.307, 16.829], [1.844, 9.318, 20.339], [0.014, 9.387, 18.467], [1.652, 8.143, 18.692], [3.381, 0.239, 19.821], [10.464, 5.427, 19.852], [9.95, 0.64, 16.188], [3.493, 5.268, 21.93], [5.171, 2.742, 18.698], [8.759, 3.856, 22.415], [8.752, 5.231, 23.882], [3.47, 1.621, 18.094], [8.8, 6.706, 19.965], [8.76, 10.479, 23.892], [5.256, 10.479, 23.895], [5.253, 9.109, 22.422], [3.51, 5.514, 19.802], [3.502, 0.017, 21.938], [5.223, 4.108, 20.3], [0.008, 2.741, 22.133], [3.499, 6.519, 23.516], [1.756, 3.859, 22.418], [10.34, 0.39, 19.815], [0.007, 0.019, 21.934], [0.001, 7.993, 22.125], [5.259, 2.421, 23.941], [1.748, 7.672, 23.945], [6.931, 9.05, 18.44], [5.178, 1.399, 20.18], [6.299, 3.731, 15.156], [3.506, 1.272, 23.522], [0.4, 1.467, 17.78], [8.799, 4.184, 20.3], [0.016, 6.89, 17.995], [1.758, 2.421, 23.949], [5.253, 7.669, 23.944], [3.368, 7.069, 18.314], [4.969, 9.336, 20.082], [7.0, 6.522, 23.511], [6.643, 4.074, 18.206], [6.998, 5.267, 21.926], [10.272, 5.531, 16.481], [8.753, 9.109, 22.418], [0.007, 1.27, 23.522], [6.378, 1.156, 17.967], [3.542, 4.212, 14.3], [8.8, 8.201, 18.5], [7.009, 2.742, 22.128], [8.749, 7.671, 23.942], [5.454, 6.538, 19.673], [1.76, 4.112, 20.298], [1.751, 9.109, 22.419], [3.501, 7.992, 22.131], [5.07, 6.09, 16.611], [3.061, 9.65, 14.775], [1.752, 5.229, 23.892], [8.756, 2.422, 23.948], [8.717, 9.368, 20.257], [0.001, 6.523, 23.515], [1.659, 1.42, 20.045], [3.515, 6.048, 15.351], [1.452, 4.864, 15.666], [7.699, 6.468, 17.751], [5.178, 1.094, 15.45], [1.53, 3.234, 14.533], [3.448, 4.091, 18.334], [8.172, 3.091, 14.449], [10.259, 2.369, 14.99], [9.486, 6.69, 15.085], [1.732, 2.874, 18.601], [0.594, 9.796, 15.352], [8.219, 1.159, 11.906], [7.166, 6.76, 13.782], [4.59, 2.464, 14.045], [6.813, 5.134, 16.511], [8.657, 9.653, 16.785], [2.831, 9.709, 18.061], [8.076, 1.24, 15.424], [0.333, 4.306, 18.154], [1.343, 8.356, 13.178], [8.751, 4.738, 13.433], [6.779, 10.28, 16.236], [5.126, 8.076, 18.418]]}, "structure_after_r2SCAN": {"cell_angstrom": [10.5, 10.5, 29.0], "elements": "O Si O O O Si Si Si Si O O Si O O O O Si O O O O O O Si O Si O O O O O Si O O O O Si O O Si O O Si O Si Si O O O Si Si Si Si O Si Si O Si O O O Si Si O O O O O O O O O O Hf O O O Hf Hf Hf O O O Hf O O O O Hf Hf Hf Hf O Hf Hf O O O O O Hf Hf O O O Hf Hf Hf O O O O O O O Hf O O O O O O O Hf O O Hf Hf Hf O O Hf O O O O Hf O O O O O O Hf O Zr O O O Sn O Zr O O Sn O O O Zr Sn O O O O O O Zr Sn", "tags": "100111011111110000011000110101110111101010111000010100011101000001110001222211122121211111112122112221212221222211121112211212122111221122112212111111111111111111111111", "positions_angstrom": [[5.607, 0.206, 11.393], [4.524, 10.298, 5.715], [1.972, 4.996, 6.261], [3.252, -0.039, 9.78], [2.104, 4.341, 10.658], [2.955, 1.338, 10.633], [3.104, 3.962, 6.831], [8.878, 4.848, 9.935], [5.914, 9.166, 10.958], [0.479, 7.913, 10.611], [4.08, 6.914, 13.932], [-0.21, 8.065, 12.082], [3.44, 1.587, 12.194], [3.674, 2.446, 9.691], [4.598, 0.019, 7.353], [3.506, 0.895, 5.051], [0.924, 6.164, 6.726], [7.426, 4.479, 6.108], [9.435, 8.549, 8.425], [10.017, 3.851, 10.467], [7.526, 9.058, 11.005], [1.912, 10.171, 6.656], [0.801, 6.593, 8.295], [9.848, 1.529, 6.059], [9.082, 7.022, 12.405], [8.276, 6.149, 13.522], [3.828, 8.836, 5.49], [6.397, 2.431, 10.25], [4.62, 3.964, 6.164], [0.636, 3.401, 12.645], [4.79, 4.606, 10.516], [10.263, 7.404, 9.243], [3.237, 8.404, 8.009], [6.109, 2.34, 12.917], [6.005, 8.83, 14.465], [1.008, 6.35, 19.802], [1.177, 8.539, 14.699], [7.57, 10.186, 7.308], [8.092, 4.124, 15.98], [2.565, 8.672, 6.535], [9.786, 9.625, 12.08], [9.697, 3.078, 6.466], [6.496, 1.533, 11.573], [5.275, 8.122, 11.984], [5.492, 7.626, 13.523], [2.15, 1.126, 5.934], [9.974, 0.565, 7.372], [9.91, 5.659, 6.342], [6.497, 2.114, 6.695], [3.44, 4.042, 9.805], [7.138, 0.727, 6.124], [8.62, 10.246, 11.171], [8.919, 4.444, 6.814], [8.658, 4.427, 8.432], [4.135, 9.626, 8.637], [6.181, 4.013, 9.907], [5.376, 8.976, 9.446], [0.902, 3.31, 11.085], [6.092, 4.233, 8.31], [1.471, 7.296, 15.736], [2.488, 2.455, 6.83], [8.942, 10.105, 8.19], [6.124, 3.7, 6.767], [1.508, 7.546, 6.052], [8.492, 1.073, 5.28], [7.424, 4.741, 10.635], [8.916, 0.256, 9.67], [9.176, 6.405, 9.847], [3.309, 4.565, 8.296], [6.03, 0.002, 5.179], [0.724, 1.404, 5.202], [1.359, 1.8, 10.627], [2.814, 2.478, 21.919], [4.564, 3.595, 22.2], [-0.683, 5.005, 21.718], [4.557, 4.966, 23.669], [2.329, 1.689, 15.107], [6.307, 0.004, 19.564], [6.544, 5.128, 19.576], [6.316, 1.012, 23.309], [6.314, -0.245, 21.728], [7.979, 1.076, 19.508], [1.062, 10.215, 23.681], [3.016, 0.006, 16.161], [6.311, 7.729, 21.91], [4.405, 9.047, 16.636], [1.199, 9.042, 20.113], [-0.615, 9.14, 18.285], [1.029, 7.888, 18.429], [2.719, -0.024, 19.628], [9.797, 5.182, 19.645], [9.37, 0.402, 16.037], [2.802, 5.006, 21.718], [4.514, 2.498, 18.52], [8.067, 3.593, 22.203], [8.06, 4.968, 23.67], [2.825, 1.386, 17.916], [8.147, 6.468, 19.782], [8.069, 10.216, 23.68], [4.564, 10.216, 23.683], [4.561, 8.846, 22.21], [2.858, 5.275, 19.604], [2.811, -0.246, 21.726], [4.534, 3.854, 20.097], [-0.684, 2.478, 21.92], [2.807, 6.257, 23.304], [1.064, 3.596, 22.206], [9.686, 0.137, 19.628], [-0.685, -0.244, 21.722], [-0.69, 7.73, 21.913], [4.568, 2.158, 23.729], [1.056, 7.409, 23.733], [6.3, 8.822, 18.235], [4.513, 1.147, 19.993], [5.782, 3.493, 15.004], [2.815, 1.009, 23.309], [-0.262, 1.239, 17.646], [8.13, 3.937, 20.078], [-0.645, 6.65, 17.796], [1.066, 2.158, 23.737], [4.562, 7.406, 23.731], [2.776, 6.831, 18.167], [4.324, 9.079, 19.887], [6.309, 6.259, 23.299], [5.979, 3.838, 18.016], [6.306, 5.004, 21.714], [9.722, 5.314, 16.288], [8.062, 8.846, 22.206], [-0.684, 1.007, 23.31], [5.73, 0.92, 17.789], [3.076, 4.024, 14.226], [8.167, 7.966, 18.304], [6.318, 2.479, 21.916], [8.057, 7.408, 23.73], [4.813, 6.296, 19.504], [1.072, 3.855, 20.099], [1.06, 8.846, 22.207], [2.809, 7.729, 21.919], [4.488, 5.869, 16.413], [2.494, 9.446, 14.624], [1.06, 4.966, 23.68], [8.065, 2.159, 23.736], [8.058, 9.123, 20.051], [-0.69, 6.26, 23.303], [1.013, 1.164, 19.87], [2.974, 5.882, 15.157], [0.918, 4.714, 15.456], [7.039, 6.241, 17.588], [4.678, 0.821, 15.253], [1.084, 3.02, 14.444], [2.782, 3.856, 18.136], [7.747, 2.878, 14.321], [9.794, 2.161, 14.856], [8.936, 6.541, 14.955], [1.084, 2.626, 18.433], [0.032, 9.559, 15.23], [8.03, 1.066, 11.931], [6.67, 6.475, 13.578], [4.226, 2.326, 13.96], [6.224, 4.899, 16.344], [8.077, 9.418, 16.615], [2.218, 9.472, 17.844], [7.549, 1.033, 15.291], [-0.286, 4.064, 17.937], [0.891, 7.887, 13.24], [8.384, 4.531, 13.331], [6.206, 10.031, 16.08], [4.514, 7.832, 18.238]]}, "run_times": ["melt and quench of 2 cells with the learned potential PET-MAD, 64 runs (168 atoms): 2,034 to 7,077 s each on 4 vCPUs (AMD EPYC, Intel Xeon).", "r²SCAN relaxation, 127 runs (168 atoms): 129 to 1,223 s each on 16 vCPUs (AMD EPYC, Intel Xeon).", "HSE06 single point, 4 runs (168 atoms): 592 to 696 s each on 16 vCPUs (AMD EPYC, Intel Xeon)."]}